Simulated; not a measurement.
{"material": "TiB₂ on O-terminated diamond(001)", "family": "contacts to diamond", "design": {"semiconductor": "diamond", "face": "(001)", "contact": "TiB2", "termination": "O"}, "name": "TiB₂ on O-terminated diamond(001)", "semiconductor": "diamond", "semiconductor_face": "(001)", "contact": "TiB2", "contact_structure": "AlB₂ type", "contact_space_group": "P6/mmm", "spin": "none, so any magnetic order is left out", "terminating_element": "O", "segregated_element": null, "method": "Periodic cells of alternating semiconductor and contact, each with two interfaces and its own orientation of the contact, which takes the strain. The learned potential PET-MAD chose each cell's endings and arrangement. Our DFT code then relaxed all but the semiconductor's middle in r²SCAN (PAW, 480 eV). A barrier joins r²SCAN's Fermi level to the bulk's HSE06 band edges through the electrostatic potential in that middle, with spin–orbit coupling in the valence edge. It and the interface energy are means of the cell's two interfaces. The interface energy is against the bulk semiconductor and the strained contact, whose strain energy is the learned potential's, at the chemical potentials given, which are in the middle of any range that is left free, and against the pure element for any added atoms. That with no reservoir has each cell at the potentials that favour it least, of those that the two crystals allow. A relaxation has settled once its forces are under 0.12 eV/Å and the next step promises under 0.03 eV, or once they are under 0.35 eV/Å and two steps have gained under 0.03 eV.", "check_against_measurements": {"summary": "This method failed its comparison with measurements on such contacts. Against published hole barriers of 38 contacts on bare or terminated diamond, it was 0.62 eV off (root mean square), and 0.31 eV too high on average. The difference between two contacts or terminations was 0.66 eV off, which ties with the 0.67 eV of predicting none. Compounds and interface energies are unchecked. That comparison came before terminated faces were made to keep their order, and a rerun of most of those cases was no better. The calculated gap is 5.30 eV, against a measured 5.47 (as quoted by Baumann and Nemanich, Journal of Applied Physics 83, 2072, 1998). So these values are this method's, and aren't known to be a real contact's.", "properties": {}}, "notes": ["with one cell, the barrier is that of the arrangement found, and another search could give a different one", "the interface energy includes the added atoms' binding, against their own gas or crystal, so it can be negative", "every interface is clean and at 0 K; the search lets the outer 3 to 4 Å of each crystal mix, which for a reactive metal can take up most or all of the contact, as that may be only 11 Å thick", "the search is short and can miss the lowest arrangement, and the barriers have no image lowering or band bending", "the k-mesh is shifted to leave out the zone's centre, so states at a band's very edge aren't sampled; a negative barrier means that the Fermi level lies in the band, and its size is rough", "VASP supplied the band edges' small steps from the k-mesh to the true extrema, and the spin–orbit shift", "each face has one terminating atom for each of its outer atoms, and the search favoured arrangements that keep that layer on it under the contact"], "electron_barrier_eV": 3.47, "hole_barrier_eV": 1.83, "hse06_band_gap_eV": 5.3, "interface_energy_J_per_m2": -4.33, "interface_energy_with_no_reservoir_J_per_m2": -2.56, "values_are": "means over the cells", "cells_without_a_result": 0, "barrier_standard_error_eV": 0.52, "barrier_standard_error_is": "from the 0.52 eV by which such a contact's cells usually scatter", "chemical_potentials_against_the_elements_eV": {"C": 0.0, "Ti": -1.68, "B": -0.84}, "cells": [{"contact_face": "(0001)", "contact_strains_percent": [-0.1, -3.9], "area_angstrom2": 38.0, "formula": "C132B40O12Ti25", "electron_barrier_eV": 3.47, "hole_barrier_eV": 1.83, "interface_energy_J_per_m2": -4.33, "k_mesh": [6, 4, 1], "largest_force_eV_per_angstrom": 0.245, "relaxation_settled": true, "thickest_mixed_layer_angstrom": 0.0, "contact_atoms": 65, "contact_atoms_over_3.6_angstrom_from_the_semiconductors": 55, "structure_from_the_learned_potential": {"lattice_angstrom": [[-5.035, 0.0, 0.0], [-2.518, -7.553, 0.0], [-0.01, -0.759, 36.874]], "species": ["Ti", "Ti", "Ti", "Ti", "Ti", "B", "B", "B", "B", "B", "B", "B", "B", "B", "B", "Ti", "Ti", "Ti", "Ti", "Ti", "O", "O", "O", "O", "O", "O", "C", "C", "C", "C", "C", "C", "C", "C", "C", "C", "C", "C", "C", "C", "C", "C", "C", "C", "C", "C", "C", "C", "C", "C", "C", "C", "C", "C", "C", "C", "C", "C", "C", "C", "C", "C", "C", "C", "C", "C", "C", "C", "C", "C", "C", "C", "C", "C", "C", "C", "C", "C", "C", "C", "C", "C", "C", "C", "C", "C", "C", "C", "C", "C", "C", "C", "C", "C", "C", "C", "C", "C", "C", "C", "C", "C", "C", "C", "C", "C", "C", "C", "C", "C", "C", "C", "C", "C", "C", "C", "C", "C", "C", "C", "C", "C", "C", "C", "C", "C", "C", "C", "C", "C", "C", "C", "C", "C", "C", "C", "C", "C", "C", "C", "C", "C", "C", "C", "C", "C", "C", "C", "C", "C", "C", "C", "C", "C", "C", "C", "C", "C", "O", "O", "O", "O", "O", "O", "Ti", "Ti", "Ti", "Ti", "Ti", "B", "B", "B", "B", "B", "B", "B", "B", "B", "B", "Ti", "Ti", "Ti", "Ti", "Ti", "B", "B", "B", "B", "B", "B", "B", "B", "B", "B", "Ti", "Ti", "Ti", "Ti", "Ti", "B", "B", "B", "B", "B", "B", "B", "B", "B", "B"], "cartesian_positions_angstrom": [[-5.029, -5.265, -14.753], [-5.028, -2.24, -14.749], [-2.511, -3.752, -14.741], [-2.51, -6.776, -14.734], [-2.51, -0.731, -14.734], [-5.866, -3.753, -13.166], [-4.19, -3.753, -13.166], [-4.188, -6.775, -13.136], [-5.867, -6.775, -13.134], [-6.695, -5.264, -13.127], [-3.36, -5.264, -13.127], [-4.186, -0.731, -13.128], [-0.832, -0.73, -13.127], [-3.359, -2.241, -13.122], [-1.66, -2.241, -13.121], [-2.51, -3.758, -11.626], [-2.508, -6.781, -11.556], [-2.506, -0.713, -11.535], [-5.026, -2.31, -11.47], [-5.027, -5.209, -11.469], [-6.189, -3.776, -10.194], [-3.862, -3.78, -10.191], [-3.839, -6.306, -10.156], [-6.228, -6.294, -10.15], [-3.832, -1.255, -10.148], [-1.188, -1.263, -10.142], [-4.211, -3.784, -8.842], [-5.847, -3.777, -8.843], [-5.867, -6.316, -8.826], [-4.196, -6.314, -8.832], [-0.825, -1.239, -8.822], [-4.193, -1.242, -8.828], [-3.848, -5.043, -8.027], [-6.213, -5.039, -8.022], [-1.176, -2.515, -8.028], [-3.85, -2.518, -8.028], [-1.259, -0.001, -8.01], [-6.294, -7.556, -8.01], [-2.516, -5.028, -7.193], [-2.511, -2.527, -7.195], [-2.517, -0.072, -7.105], [-2.515, -7.481, -7.106], [-5.032, -2.514, -7.047], [-5.03, -5.04, -7.048], [-2.517, -3.778, -6.276], [-2.515, -6.268, -6.234], [-2.515, -1.289, -6.234], [-5.035, -1.237, -6.207], [-5.031, -6.315, -6.209], [-5.029, -3.778, -6.182], [-3.761, -3.78, -5.339], [-1.266, -3.781, -5.345], [-3.771, -6.294, -5.335], [-3.773, -1.26, -5.334], [-6.294, -6.294, -5.338], [-1.26, -1.267, -5.336], [-1.263, -2.523, -4.453], [-3.776, -5.038, -4.448], [-1.258, -0.006, -4.453], [-3.778, 0.002, -4.447], [-3.774, -2.521, -4.448], [-6.295, -5.037, -4.454], [-5.036, -5.036, -3.561], [-5.036, -2.518, -3.561], [-2.518, -5.036, -3.561], [-2.518, -2.518, -3.561], [-2.518, 0.0, -3.561], [0.0, 0.0, -3.561], [-5.036, -3.777, -2.67], [-5.036, -1.259, -2.67], [-2.518, -3.777, -2.67], [-2.518, -1.259, -2.67], [-5.036, -6.294, -2.67], [-2.518, -6.294, -2.67], [-3.777, -6.294, -1.78], [-3.777, -3.777, -1.78], [-6.294, -6.294, -1.78], [-6.294, -3.777, -1.78], [-1.259, -1.259, -1.78], [-3.777, -1.259, -1.78], [-3.777, -5.036, -0.89], [-3.777, -2.518, -0.89], [-6.294, -5.036, -0.89], [-1.259, -2.518, -0.89], [-1.259, 0.0, -0.89], [-3.777, 0.0, -0.89], [-2.518, -7.553, 0.0], [-2.518, -5.036, 0.0], [-5.036, -7.553, 0.0], [-5.036, -5.036, 0.0], [-5.036, -2.518, 0.0], [-2.518, -2.518, 0.0], [-2.518, -6.294, 0.89], [-2.518, -3.777, 0.89], [-5.036, -6.294, 0.89], [-5.036, -3.777, 0.89], [-5.036, -1.259, 0.89], [-2.518, -1.259, 0.89], [-3.777, -1.259, 1.78], [-6.294, -6.294, 1.78], [-1.259, -1.259, 1.78], [-3.777, -6.294, 1.78], [-3.777, -3.777, 1.78], [-1.259, -3.777, 1.78], [-6.294, -7.553, 2.67], [-6.294, -5.036, 2.67], [-3.777, -7.553, 2.67], [-3.777, -5.036, 2.67], [-3.777, -2.518, 2.67], [-1.259, -2.518, 2.67], [-2.518, -2.518, 3.561], [-5.036, -7.553, 3.561], [-5.036, -2.518, 3.561], [-2.518, -7.553, 3.561], [-2.518, -5.036, 3.561], [-5.036, -5.036, 3.561], [-2.525, -6.293, 4.449], [-5.036, -1.261, 4.45], [-2.518, -1.252, 4.451], [-5.044, -6.299, 4.45], [-2.516, -3.773, 4.452], [-5.038, -3.78, 4.451], [-6.305, -6.294, 5.337], [-1.255, -1.26, 5.34], [-3.78, -1.256, 5.337], [-1.258, -3.778, 5.34], [-3.781, -6.301, 5.332], [-3.777, -3.778, 5.337], [-6.298, -5.039, 6.225], [-3.781, -2.514, 6.219], [-6.312, -7.552, 6.23], [-1.258, -2.517, 6.227], [-1.253, 0.0, 6.229], [-3.776, -5.045, 6.219], [-2.523, -0.001, 7.066], [-2.522, -2.539, 7.092], [-5.035, -5.016, 7.087], [-5.033, -2.497, 7.119], [-2.52, -5.061, 7.116], [-0.007, -0.001, 7.168], [-2.524, -1.263, 7.93], [-5.039, -6.29, 7.927], [-5.042, -3.708, 7.992], [-2.522, -3.85, 7.994], [-5.046, -1.258, 8.084], [-2.525, -6.298, 8.082], [-3.784, -3.784, 8.894], [-6.298, -3.781, 8.896], [-3.861, -6.296, 8.906], [-6.22, -6.301, 8.908], [-1.347, -1.263, 8.911], [-3.707, -1.264, 8.908], [-4.203, -5.025, 9.706], [-5.87, -5.023, 9.707], [-1.688, -2.54, 9.709], [-3.36, -2.54, 9.706], [-3.336, -0.005, 9.726], [-1.706, -0.001, 9.721], [-3.836, -5.042, 11.023], [-1.326, -2.522, 11.032], [-6.233, -5.033, 11.029], [-3.722, -2.524, 11.031], [-3.686, -0.002, 11.076], [-1.362, -0.004, 11.072], [-5.04, -6.093, 12.345], [-2.525, -1.435, 12.346], [-2.526, -4.492, 12.415], [-5.045, -3.011, 12.435], [-2.526, -7.539, 12.506], [-6.71, -6.022, 14.001], [-3.373, -6.022, 14.001], [-4.202, -4.512, 14.006], [-0.857, -1.492, 14.006], [-4.192, -1.492, 14.006], [-5.883, -4.512, 14.007], [-1.685, -3.002, 14.014], [-3.364, -3.003, 14.014], [-5.88, -7.534, 14.045], [-4.204, -7.534, 14.045], [-2.524, -4.512, 15.615], [-5.042, -3.004, 15.616], [-2.524, -7.534, 15.622], [-5.041, -6.021, 15.63], [-2.524, -1.493, 15.633], [-3.367, -3.002, 17.259], [-0.848, -1.491, 17.26], [-5.885, -7.533, 17.263], [-3.366, -6.022, 17.259], [-5.885, -4.511, 17.258], [-1.679, -3.002, 17.259], [-4.198, -1.491, 17.26], [-4.197, -7.533, 17.263], [-6.716, -6.022, 17.259], [-4.197, -4.511, 17.258], [-2.522, -4.512, 18.876], [-5.04, -3.001, 18.877], [-2.522, -1.492, 18.878], [-2.522, -7.533, 18.878], [-5.04, -6.023, 18.877], [-3.365, -3.001, 20.494], [-0.848, -1.49, 20.495], [-5.883, -7.534, 20.495], [-3.365, -6.022, 20.493], [-5.884, -4.511, 20.489], [-1.679, -3.001, 20.494], [-4.196, -1.49, 20.495], [-4.196, -7.534, 20.495], [-6.714, -6.023, 20.493], [-4.196, -4.511, 20.489]]}, "structure_relaxed_in_r2scan": {"lattice_angstrom": [[-5.035, 0.0, 0.0], [-2.518, -7.553, 0.0], [-0.002, -0.762, 36.921]], "species": ["Ti", "Ti", "Ti", "Ti", "Ti", "B", "B", "B", "B", "B", "B", "B", "B", "B", "B", "Ti", "Ti", "Ti", "Ti", "Ti", "O", "O", "O", "O", "O", "O", "C", "C", "C", "C", "C", "C", "C", "C", "C", "C", "C", "C", "C", "C", "C", "C", "C", "C", "C", "C", "C", "C", "C", "C", "C", "C", "C", "C", "C", "C", "C", "C", "C", "C", "C", "C", "C", "C", "C", "C", "C", "C", "C", "C", "C", "C", "C", "C", "C", "C", "C", "C", "C", "C", "C", "C", "C", "C", "C", "C", "C", "C", "C", "C", "C", "C", "C", "C", "C", "C", "C", "C", "C", "C", "C", "C", "C", "C", "C", "C", "C", "C", "C", "C", "C", "C", "C", "C", "C", "C", "C", "C", "C", "C", "C", "C", "C", "C", "C", "C", "C", "C", "C", "C", "C", "C", "C", "C", "C", "C", "C", "C", "C", "C", "C", "C", "C", "C", "C", "C", "C", "C", "C", "C", "C", "C", "C", "C", "C", "C", "C", "C", "O", "O", "O", "O", "O", "O", "Ti", "Ti", "Ti", "Ti", "Ti", "B", "B", "B", "B", "B", "B", "B", "B", "B", "B", "Ti", "Ti", "Ti", "Ti", "Ti", "B", "B", "B", "B", "B", "B", "B", "B", "B", "B", "Ti", "Ti", "Ti", "Ti", "Ti", "B", "B", "B", "B", "B", "B", "B", "B", "B", "B"], "cartesian_positions_angstrom": [[-5.03, -5.264, -14.756], [-5.03, -2.243, -14.755], [-2.512, -3.753, -14.766], [-2.512, -6.78, -14.757], [-2.512, -0.727, -14.756], [-5.873, -3.753, -13.159], [-4.186, -3.754, -13.159], [-4.188, -6.774, -13.139], [-5.872, -6.774, -13.138], [-6.699, -5.266, -13.129], [-3.36, -5.268, -13.129], [-4.187, -0.732, -13.136], [-0.836, -0.732, -13.136], [-3.359, -2.24, -13.126], [-1.664, -2.238, -13.127], [-2.512, -3.754, -11.616], [-2.512, -6.788, -11.568], [-2.51, -0.712, -11.558], [-5.029, -2.285, -11.526], [-5.03, -5.225, -11.521], [-6.198, -3.774, -10.19], [-3.859, -3.777, -10.19], [-3.84, -6.299, -10.165], [-6.231, -6.292, -10.159], [-3.828, -1.256, -10.158], [-1.192, -1.259, -10.16], [-4.206, -3.774, -8.852], [-5.852, -3.776, -8.85], [-5.87, -6.308, -8.84], [-4.193, -6.308, -8.842], [-0.835, -1.243, -8.84], [-4.192, -1.244, -8.84], [-3.848, -5.034, -8.033], [-6.214, -5.036, -8.031], [-1.18, -2.516, -8.03], [-3.852, -2.516, -8.028], [-1.255, 0.001, -8.02], [-6.294, -7.55, -8.019], [-2.513, -5.03, -7.203], [-2.516, -2.521, -7.201], [-2.516, -0.06, -7.117], [-2.515, -7.481, -7.113], [-5.035, -2.515, -7.05], [-5.032, -5.043, -7.054], [-2.518, -3.776, -6.288], [-2.519, -6.266, -6.241], [-2.518, -1.279, -6.246], [-5.034, -1.238, -6.217], [-5.034, -6.314, -6.213], [-5.034, -3.778, -6.194], [-3.768, -3.776, -5.348], [-1.266, -3.775, -5.348], [-3.773, -6.292, -5.337], [-3.774, -1.262, -5.342], [-6.297, -6.293, -5.339], [-1.261, -1.263, -5.343], [-1.262, -2.519, -4.451], [-3.774, -5.032, -4.451], [-1.259, -0.002, -4.453], [-3.777, -0.003, -4.453], [-3.773, -2.52, -4.453], [-6.296, -5.032, -4.453], [-5.036, -5.036, -3.561], [-5.036, -2.518, -3.561], [-2.518, -5.036, -3.561], [-2.518, -2.518, -3.561], [-2.518, 0.0, -3.561], [0.0, 0.0, -3.561], [-5.036, -3.777, -2.67], [-5.036, -1.259, -2.67], [-2.518, -3.777, -2.67], [-2.518, -1.259, -2.67], [-5.036, -6.294, -2.67], [-2.518, -6.294, -2.67], [-3.777, -6.294, -1.78], [-3.777, -3.777, -1.78], [-6.294, -6.294, -1.78], [-6.294, -3.777, -1.78], [-1.259, -1.259, -1.78], [-3.777, -1.259, -1.78], [-3.777, -5.036, -0.89], [-3.777, -2.518, -0.89], [-6.294, -5.036, -0.89], [-1.259, -2.518, -0.89], [-1.259, 0.0, -0.89], [-3.777, 0.0, -0.89], [-2.518, -7.553, 0.0], [-2.518, -5.036, 0.0], [-5.036, -7.553, 0.0], [-5.036, -5.036, 0.0], [-5.036, -2.518, 0.0], [-2.518, -2.518, 0.0], [-2.518, -6.294, 0.89], [-2.518, -3.777, 0.89], [-5.036, -6.294, 0.89], [-5.036, -3.777, 0.89], [-5.036, -1.259, 0.89], [-2.518, -1.259, 0.89], [-3.777, -1.259, 1.78], [-6.294, -6.294, 1.78], [-1.259, -1.259, 1.78], [-3.777, -6.294, 1.78], [-3.777, -3.777, 1.78], [-1.259, -3.777, 1.78], [-6.294, -7.553, 2.67], [-6.294, -5.036, 2.67], [-3.777, -7.553, 2.67], [-3.777, -5.036, 2.67], [-3.777, -2.518, 2.67], [-1.259, -2.518, 2.67], [-2.518, -2.518, 3.561], [-5.036, -7.553, 3.561], [-5.036, -2.518, 3.561], [-2.518, -7.553, 3.561], [-2.518, -5.036, 3.561], [-5.036, -5.036, 3.561], [-2.515, -6.292, 4.446], [-5.034, -1.262, 4.447], [-2.513, -1.257, 4.448], [-5.034, -6.297, 4.45], [-2.51, -3.773, 4.448], [-5.03, -3.779, 4.449], [-6.298, -6.292, 5.34], [-1.252, -1.257, 5.341], [-3.777, -1.253, 5.338], [-1.253, -3.774, 5.341], [-3.769, -6.294, 5.336], [-3.77, -3.776, 5.338], [-6.29, -5.036, 6.23], [-3.775, -2.512, 6.224], [-6.303, -7.55, 6.23], [-1.252, -2.513, 6.228], [-1.252, 0.002, 6.231], [-3.769, -5.038, 6.226], [-2.519, -0.002, 7.08], [-2.515, -2.535, 7.103], [-5.028, -5.018, 7.108], [-5.03, -2.488, 7.133], [-2.513, -5.058, 7.133], [0.001, 0.006, 7.173], [-2.512, -1.263, 7.94], [-5.031, -6.293, 7.938], [-5.029, -3.707, 8.001], [-2.513, -3.84, 8.005], [-5.036, -1.251, 8.091], [-2.514, -6.294, 8.091], [-3.772, -3.776, 8.909], [-6.287, -3.774, 8.907], [-3.851, -6.294, 8.92], [-6.211, -6.292, 8.919], [-1.332, -1.261, 8.923], [-3.699, -1.26, 8.915], [-4.188, -5.022, 9.733], [-5.865, -5.018, 9.73], [-1.674, -2.534, 9.736], [-3.353, -2.531, 9.731], [-3.336, -0.0, 9.74], [-1.689, 0.0, 9.746], [-3.823, -5.041, 11.049], [-1.316, -2.519, 11.056], [-6.222, -5.032, 11.051], [-3.708, -2.521, 11.052], [-3.678, 0.0, 11.082], [-1.341, -0.003, 11.083], [-5.03, -6.07, 12.417], [-2.514, -1.456, 12.414], [-2.512, -4.497, 12.451], [-5.032, -3.02, 12.46], [-2.512, -7.538, 12.509], [-6.701, -6.022, 14.02], [-3.361, -6.024, 14.019], [-4.188, -4.516, 14.028], [-0.844, -1.499, 14.021], [-4.183, -1.498, 14.02], [-5.873, -4.517, 14.028], [-1.671, -3.005, 14.031], [-3.355, -3.005, 14.03], [-5.874, -7.537, 14.051], [-4.187, -7.538, 14.051], [-2.513, -4.511, 15.648], [-5.031, -3.011, 15.649], [-2.514, -7.537, 15.658], [-5.031, -6.027, 15.647], [-2.514, -1.494, 15.648], [-3.358, -3.005, 17.28], [-0.84, -1.494, 17.281], [-5.876, -7.537, 17.281], [-3.358, -6.026, 17.28], [-5.876, -4.516, 17.279], [-1.67, -3.005, 17.28], [-4.188, -1.494, 17.28], [-4.187, -7.537, 17.281], [-6.705, -6.026, 17.281], [-4.188, -4.516, 17.279], [-2.514, -4.514, 18.906], [-5.031, -3.007, 18.905], [-2.515, -1.493, 18.908], [-2.514, -7.539, 18.907], [-5.032, -6.026, 18.906], [-3.358, -3.005, 20.533], [-0.841, -1.494, 20.533], [-5.876, -7.537, 20.534], [-3.358, -6.026, 20.531], [-5.876, -4.516, 20.532], [-1.67, -3.005, 20.532], [-4.188, -1.494, 20.533], [-4.188, -7.537, 20.534], [-6.705, -6.026, 20.532], [-4.188, -4.515, 20.532]]}}], "notes_on_the_results": {"notes": ["the search could add or remove atoms at the chemical potentials given, as if from a reservoir, and the interface energy includes what that gained; had the two crystals been their only source, with pure elements left over, the same cells would give −2.56 J/m², or less if those elements reacted in turn"]}, "run_times": ["structure search with the learned potential PET-MAD, 3 runs (209 to 267 atoms): 1,657 to 2,463 s each on 16 vCPUs (AMD EPYC).", "r²SCAN relaxation in our DFT code (209 atoms): 293 s on 16 vCPUs (AMD EPYC).", "r²SCAN single point in our DFT code (209 atoms): 596 s on 16 vCPUs (Intel Xeon)."]}